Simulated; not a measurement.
{"formula": "SiS2", "space_group": "Ibam", "property": "point defect", "of": {"defect": "interstitial H"}, "method": {"name": "HSE06 supercell at one k-point, with the atoms held where r²SCAN+rVV10 left them after a search in PBEsol, and corrected for its size", "program": "VASP 6.6.1, with our DFT code for the band gap and the permittivities, and pydefect 0.10.1 for the correction", "known_error": "Hydrogen's levels were 0.09 eV from measured ones on average in eight semiconductors, though in wide gaps it came out deep where a shallow state is also seen."}, "notes": ["Charges from +1 to −1 were calculated, in a supercell of 48 atoms whose images lie 11.0 Å apart. There, at one mean-value k-point, away from Γ, VASP relaxed eleven defect structures with PBEsol, and then, with r²SCAN+rVV10, the best at each charge that the defect held. A relaxation stops, often at its first step in the second functional, once it is predicted to gain under 4 meV more in the first or 8 meV in the second, and that gain is counted. One that runs out of steps may have up to 50 meV left. The size correction (after Kumagai and Oba) uses a static permittivity of 3.7 to 7.7 by axis.", "Only the nearest neighbours are listed, so longer bonds may be left out.", "The remaining notes are on the crystal's structure and ground state.", "The crystal lies 7 meV per atom above another structure of this formula, one from the Materials Project in space group P2_1/c, whose strongest bonds, judged by their lengths, form layers.", "A real form can lie above another if it is made at high pressure or temperature. DFT can also misrank two forms, as r²SCAN puts rutile above anatase, and hcp Co above bcc.", "The gap in r²SCAN+rVV10 is typically 20 to 30% too narrow, by our tests."], "caution": "Some of these results are doubtful; see the notes after them.", "structure": {"cell": {"a": 5.537, "b": 9.543, "c": 5.524}, "sites": [["Si", "4a", 0, 0, 0.25], ["S", "8j", 0.211, 0.1184, 0]], "relaxed_in": "r²SCAN+rVV10", "starting_structure": "a measured one from the Crystallography Open Database"}, "values": {"host_band_gap_eV": 3.84, "stable_charges": [1, -1], "transition_levels": [{"charges": "+1/-1", "above_valence_band_eV": 2.25, "below_conduction_band_eV": 1.59}]}, "ground_state": {"method": "r²SCAN+rVV10", "program": "our DFT code", "energy_above_hull_meV_per_atom": 7, "magnetic_order": "none"}, "notes_on_the_results": {"notes": ["VASP then ran HSE06 on three of the defect's structures and on the perfect cell, with the atoms held. Those are the states that were stable in r²SCAN or might become so, and the hybrid hasn't tested any other charge. The valence-band top is the perfect cell's highest level, moved by r²SCAN's step from its k-point to the true top, and the gap of 3.8 eV is HSE06's by our DFT code.", "As the Fermi level rises through the gap, the defect's charge goes from +1 to −1. (+1/−1) lies 2.25 eV above the valence-band top and 1.59 eV below the conduction-band bottom. It takes more than one electron at once (negative U), and there the charge 0 lies 0.47 eV higher.", "Counting from the valence-band top, the study from r²SCAN+rVV10's energies, in the same gap, has (+1/−1) at 2.20 eV.", "At a charge of +1, it has 1 S at 1.45 Å. At a charge of −1, it has 1 Si at 1.49 Å.", "At a charge of −1 at least one starting structure didn't settle, or rearranged the whole cell, and is left out.", "HSE06 often makes so wide a gap too narrow, by a few tenths of an eV or, in the widest, by over 2 eV, so levels may lie further from one edge or both than is given, and one just inside the true gap may be missed."]}, "run_times": {"this_property": ["Our DFT code, r²SCAN single point, 2 runs (6 atoms): 6 s (72 k-points) and 8 s (245 k-points) on 4 vCPUs (AMD EPYC).", "Our DFT code, r²SCAN single point with band energies, 3 runs (6 atoms): from 6 s (72 k-points, bands at 18 k-points) to 11 s (72 k-points, bands at 97 k-points) on 4 vCPUs (AMD EPYC), summing to 24 s.", "Our DFT code, HSE06 single point with band energies (6 atoms, 32 k-points, bands at 2 k-points): 6 s on 16 vCPUs (AMD EPYC).", "Our DFT code, r²SCAN DFPT Γ-point phonons, permittivity and Born charges with their ground state (6 atoms, 72 k-points, further k-points of its own for the field's response): 10 s on 16 vCPUs (AMD EPYC).", "pydefect, finite-size charge corrections, 13 runs: 2 to 3 s each on 4 vCPUs, summing to 34 s.", "Its runs, timed or not, include those on the perfect crystal, and the semilocal search for the defect's structures."]}}